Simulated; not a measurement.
{"formula": "AgBiS2", "space_group": "R-3m", "property": "Seebeck coefficient against doping and temperature", "of": {"carriers": "holes"}, "method": {"name": "Boltzmann equation at a constant relaxation time, on HSE06's bands with spin–orbit coupling, as our own script fitted them to its levels and r²SCAN's", "program": "The DFT code and BoltzTraP2 26.3.1", "known_error": "In our tests on 16 doped crystals with gaps under 1 eV in r²SCAN, it missed 66 measured coefficients by 20 μV/K in the median, and nine in ten by under 70."}, "notes": ["BoltzTraP2 interpolated the bands from 666 k-points that symmetry leaves distinct, and misses further points near the edges by about 1 meV.", "Each mass is that of one parabolic band with as many holes and the same conductivity or Seebeck coefficient. Those are of the holes alone, and count the undoped crystal's own among them.", "The values without an axis are for grains of all orientations side by side.", "While one sign of carrier conducts, the coefficient depends on how the relaxation time changes with energy, and not on its length. The second set of values has scattering in proportion to the density of states, which in doped crystals missed measurements by more, nearly always falling short, and sometimes had the wrong sign.", "Doping only moves the Fermi level in the static crystal's bands, which is crude at 10²¹ per cm³. Phonon drag and polarons are left out, and whether the crystal can be so doped or so heated isn't calculated.", "The remaining notes are on the crystal's structure and ground state.", "A measured crystal that otherwise matches it is reported with a distortion to a lower symmetry, which the calculated one lacks.", "A real form can lie above another if it is made at high pressure or temperature. DFT can also misrank two forms, as r²SCAN puts rutile above anatase, and hcp Co above bcc.", "r²SCAN puts Cu's and Ag's filled d levels too high, so such a compound's gap is typically 0.6 to 1.1 eV too narrow, and can close.", "With spin–orbit coupling a gap in r²SCAN is usually too narrow, so it needn't be nearer the real one than the gap without."], "caution": "Some of these results are doubtful; see the notes after them.", "structure": {"cell": {"a": 4.027, "c": 19.014}, "sites": [["Ag", "3a", 0, 0, 0], ["Bi", "3b", 0, 0, 0.5], ["S", "6c", 0, 0, 0.2524]], "relaxed_in": "r²SCAN", "starting_structure": "a measured one from the Crystallography Open Database"}, "values": {"net_doping_per_cm3": [1e+18, 1e+19, 1e+20, 1e+21], "seebeck_coefficient_microvolt_per_K": {"300 K": [569, 373, 195, 72], "600 K": [659, 485, 292, 125], "900 K": [246, 491, 343, 160]}, "seebeck_coefficient_with_scattering_by_density_of_states_microvolt_per_K": {"300 K": [487, 292, 123, 33], "600 K": [512, 404, 218, 84], "900 K": [-182, 294, 280, 125]}, "seebeck_coefficient_by_axis_microvolt_per_K": {"a": {"300 K": [568, 372, 194, 74], "600 K": [650, 485, 292, 126], "900 K": [154, 475, 344, 161]}, "c": {"300 K": [572, 376, 198, 69], "600 K": [680, 484, 291, 122], "900 K": [614, 531, 341, 157]}}, "conductivity_over_relaxation_time_1e18_per_ohm_m_s": {"300 K": [0.092, 0.92, 9.0, 82], "600 K": [0.088, 0.85, 8.4, 78], "900 K": [0.35, 0.87, 8.0, 75]}, "conductivity_over_relaxation_time_by_axis_1e18_per_ohm_m_s": {"a": {"300 K": [0.097, 0.97, 9.4, 85], "600 K": [0.093, 0.9, 8.9, 83], "900 K": [0.42, 0.94, 8.4, 80]}, "c": {"300 K": [0.082, 0.81, 8.1, 74], "600 K": [0.078, 0.77, 7.6, 70], "900 K": [0.21, 0.75, 7.1, 66]}}, "undoped_seebeck_coefficient_microvolt_per_K": {"600 K": 128, "900 K": 146}, "undoped_seebeck_coefficient_with_scattering_by_density_of_states_microvolt_per_K": {"600 K": -364, "900 K": -244}, "undoped_seebeck_coefficient_by_axis_microvolt_per_K": {"a": {"600 K": -6, "900 K": 49}, "c": {"600 K": 807, "900 K": 616}}, "undoped_conductivity_over_relaxation_time_1e18_per_ohm_m_s": {"600 K": 0.021, "900 K": 0.34}, "undoped_conductivity_over_relaxation_time_by_axis_1e18_per_ohm_m_s": {"a": {"600 K": 0.026, "900 K": 0.42}, "c": {"600 K": 0.01, "900 K": 0.17}}, "undoped_carriers_of_each_sign_per_cm3": {"600 K": 1.3e+17, "900 K": 2.3e+18}, "fermi_level_below_the_valence_band_top_eV": {"300 K": [-0.1, -0.04, 0.03, 0.17], "600 K": [-0.27, -0.15, -0.02, 0.15], "900 K": [-0.38, -0.28, -0.1, 0.13]}, "conductivity_mass_in_electron_masses": {"300 K": [0.31, 0.31, 0.31, 0.35], "600 K": [0.33, 0.33, 0.33, 0.36], "900 K": [0.35, 0.35, 0.35, 0.38]}, "seebeck_mass_in_electron_masses": {"300 K": [1.8, 1.8, 2.0, 2.5], "600 K": [2.2, 2.2, 2.2, 2.4], "900 K": [2.2, 2.2, 2.2, 2.2]}, "highest_power_factor_over_relaxation_time_1e10_W_per_m_K2_s": {"300 K": 43, "600 K": 120, "900 K": 190}, "doping_at_that_power_factor_per_cm3": {"300 K": 5e+20, "600 K": 8e+20, "900 K": 1e+21}, "seebeck_coefficient_at_that_power_factor_microvolt_per_K": {"300 K": 100, "600 K": 137, "900 K": 160}, "gap_of_these_bands_eV": 0.67}, "ground_state": {"method": "r²SCAN", "program": "dft", "energy_above_hull_meV_per_atom": 10, "magnetic_order": "none"}, "notes_on_the_results": {"notes": ["The bands are r²SCAN's, corrected by a fit to HSE06's own levels at 59 k-points. Near the edges the fit misses a point that is left out of it by about 1 meV, on average.", "The bands have a gap of 0.67 eV, against a gap of 0.37 eV in r²SCAN with spin–orbit coupling.", "Within 0.3 eV of their top, the valence bands have maxima at a point near k = (0.22, 0.22, 0) (6 valleys) and at a point near k = (0.16, 0, 1.07) (6 valleys, 0.13 eV lower). Here k is in the reciprocal axes of the conventional cell. Valleys with a barrier of under 15 meV between them count as one.", "The undoped crystal's own electrons and holes change the coefficient by 10 μV/K or more up to 10¹⁸ per cm³ at 600 K and up to 10¹⁹ at 900 K, and the second set's often at heavier doping and lower temperature too. Those values hang on the gap, and on giving electrons and holes the same relaxation time.", "The undoped values hang on the gap, and the coefficient above all on the assumption that electrons and holes have the same relaxation time. At 600 and 900 K the two sets disagree even in its sign, so the bands alone don't settle it. At 300 K the gap is too wide for the sums to give them.", "The highest power factor is sought among the dopings of 10¹⁷ to 10²¹ per cm³ that give the coefficient the carriers' own sign, and leave the Fermi level within 0.5 eV of the gap. At 900 K it is still rising at one of those limits.", "The remaining notes are on the crystal's structure and ground state.", "The crystal's relaxation began in space group P-3m1 with 12 atoms in the primitive cell, and ended within 0.03 Å of the higher symmetry of space group R-3m.", "The crystal lies 10 meV per atom above another structure of this formula, one from our own calculations in space group P3_121."]}, "run_times": {"this_property": ["r²SCAN+SOC single point with band energies, 5 runs (4 atoms, 196 k-points): from 9 s (bands at 12 k-points) to 16 s (bands at 58 k-points) on 4 vCPUs (AMD EPYC), summing to 60 s.", "r²SCAN+SOC single point with band energies, 3 runs (4 atoms, 196 k-points): from 11 s (bands at 138 k-points) to 16 s (bands at 262 k-points) on 16 vCPUs (AMD EPYC), summing to 40 s.", "Gaussian-process model of a hybrid's correction to the bands, 3 runs: 1 to 2 s each on 4 vCPUs (AMD EPYC), summing to 5 s.", "HSE06+SOC single point with band energies, 2 runs (4 atoms, 108 k-points, light settings): 46 s (bands at 24 k-points) and 52 s (bands at 19 k-points) on 16 vCPUs (AMD EPYC).", "BoltzTraP2, band interpolation and Boltzmann transport (4 atoms, 3 bands, 666 irreducible k-points): 30 s on 4 vCPUs (AMD EPYC).", "BoltzTraP2, band interpolation and search for valleys (4 atoms, 3 bands, 666 irreducible k-points): 31 s on 4 vCPUs (AMD EPYC).", "Together these used 45 vCPU-minutes."]}}